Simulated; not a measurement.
{"material": "amorphous TeO₂", "defect": "electrons trapped by the film itself, singly and as a closed-shell pair", "method": "These results are calculated by density functional theory, in the hybrid HSE06 unless a key names another functional. The film is modelled by 6 periodic cells, with no surface, which were chosen from 8 for a low energy and a wide gap. First the learned potential PET-MAD-S 1.6 quenched them from the melt at about 50 K/ps, with springs to keep hot anions from pairing. r²SCAN then aged each by keeping whichever of over 100 local disturbances lowered it, and r²SCAN+rVV10 relaxed it to zero stress. Plain r²SCAN then relaxed its atoms once more. Each site is one cell, with the deepest trap that was found in it at each charge. A pair can lie elsewhere than a single carrier, or switch several bonds, so U needn't be one trap's. Our plane-wave PAW DFT code relaxed each charge at fixed volume and spin, first in r²SCAN (500 eV) from distorted starts and from the neighbouring charges' structures, and then in HSE06 (450 eV) from the best of those, at Γ. Spin–orbit coupling and zero-point motion are left out. Charged cells have Kumagai and Oba's correction, and vertical levels that of Gake et al., both in our own code, with the film's dielectric constants from perturbation theory in r²SCAN, at Γ in one to three of its cells.", "known_error": "In our tests, mostly on vacancies, H and main-group guests in oxides and nitrides, a site's thermodynamic level in HSE06 moved by 0.05 eV in VASP at the same structures (root mean square), by 0.2 in a cell four times as large, and by 0.2 with 60% more starts, which moved a mean of six sites by 0.1. Most hardly moved, and a few by 1 eV or more. Those starts moved HSE06's vertical levels by 0.4 eV, and formation energies in both HSE06 and r²SCAN by 0.2, apart from two sites in Si₃N₄. Where we compared them, HSE06's gaps of such cells lay from about 1.5 eV under measured ones (SiO₂ and AlN) to about 1 over (Nb₂O₅), so whether a level near an edge is in a real film's gap isn't settled.", "check_against_measurements": "In HSE06, eleven vertical levels in amorphous oxides were 0.9 eV from measured absorption, photoemission and detrapping energies (root mean square), which misses our bar of 0.6, though an absorption also has the attraction that these leave out. The error in a change was 1.2 eV, against 2.1 for predicting none. HSE06's thermodynamic levels in two silicate glasses failed against redox potentials in melts: under 80% of pairs were in order, and changes were worse than predicting none. A melt compensates each charge and these cells don't, and the errors follow the defect's charge, by about 1 eV for each unit.", "definitions": "A level is the Fermi level at which two relaxed charges are equal in energy, whatever barrier lies between them. A vertical level keeps the atoms of its first charge, and has no attraction between electron and hole. Each method's edges are its own highest filled and lowest empty levels of the same cell with nothing added. They can be tail states, and they and the film's own traps can lie on the miscoordinated atoms that a fast quench leaves. U is the level at which a charge gains an electron less that at which it loses one. A carrier counts as spread if under about half of it lies in a sphere of 15 atoms' volume. So small a cell can't hold a shallow, hydrogen-like state. A state with no unpaired electron is spin-restricted. Each method has its own state of each charge, which is the lowest that it found, except that one with a spread carrier has to be 0.7 eV lower to count. Charges that weren't tried can be lower, as the film itself can trap further carriers. A bond is any contact within 0.45 Å of the covalent radii's sum that no third atom bridges at over 80°. An atom's spin or share is that in its Voronoi cell.", "charges_tried": ["0", "−1", "−2"], "site": "5 of 6", "the_host_cells_atoms_by_number_of_bonds_in_r2scan": {"O": {"1": 1, "2": 65, "3": 2}, "Te": {"3": 4, "4": 25, "5": 5}}, "structure_before_relaxing_made_from_the_r2scan_host": {"lattice_angstrom": [[12.574, 0.032, -0.291], [0.032, 11.665, -0.038], [-0.258, -0.028, 11.181]], "positions_angstrom": {"O1": [0.52, 10.68, 10.92], "O2": [9.91, 9.44, 11.04], "O3": [12.0, 6.35, 7.0], "O4": [8.89, 9.52, 8.34], "O5": [4.93, 3.18, 3.25], "O6": [6.46, -0.12, 7.55], "O7": [4.6, 9.56, 8.52], "O8": [0.68, 1.21, 1.85], "O9": [9.01, 0.64, 2.84], "O10": [11.09, 11.69, 1.12], "O11": [9.61, 11.72, 9.86], "O12": [6.36, 7.55, 6.19], "O13": [-0.22, 10.76, 5.29], "O14": [4.66, 12.08, 9.46], "O15": [1.42, 6.63, 9.07], "O16": [10.98, 7.54, 3.97], "O17": [11.36, 1.47, 5.53], "O18": [5.61, 6.87, 1.09], "O19": [7.03, 4.69, 2.58], "O20": [1.68, 0.6, 4.21], "O21": [7.21, 0.38, 4.92], "O22": [8.12, 9.42, 5.86], "O23": [4.59, 0.65, 3.87], "O24": [3.28, 0.11, 6.55], "O25": [2.53, 8.53, 4.22], "O26": [6.28, 4.88, 5.24], "O27": [0.02, 3.37, 7.54], "O28": [4.79, 9.3, 2.68], "O29": [5.61, 9.98, 0.07], "O30": [5.69, 5.47, 7.79], "O31": [7.09, 2.93, 7.93], "O32": [1.32, 0.84, 9.11], "O33": [3.72, 7.37, 7.41], "O34": [8.34, 7.42, 3.87], "O35": [7.58, 5.13, 9.59], "O36": [7.89, 8.66, 1.48], "O37": [6.65, 11.11, 2.4], "O38": [5.49, 1.29, 0.87], "O39": [0.52, 7.61, 2.52], "O40": [2.51, 8.98, 1.06], "O41": [3.1, 2.18, 10.62], "O42": [5.11, 4.01, 11.7], "O43": [0.84, 6.34, 4.96], "O44": [9.68, 4.63, 2.77], "O45": [0.65, 10.22, 2.67], "O46": [10.0, 9.7, 2.61], "O47": [5.34, 10.16, 5.55], "O48": [10.81, 9.16, 6.41], "O49": [1.93, 9.74, 8.71], "O50": [10.05, 4.81, 7.82], "O51": [2.04, 5.76, 11.63], "O52": [7.14, 1.06, 10.08], "O53": [2.51, 4.11, 2.59], "O54": [10.71, 2.78, 1.19], "O55": [10.77, 4.08, 5.16], "O56": [1.33, 8.16, 6.81], "O57": [4.98, 7.26, 4.18], "O58": [8.3, 6.22, 0.66], "O59": [10.3, 7.45, 8.75], "O60": [10.53, 5.27, -0.52], "O61": [3.19, 4.52, 9.29], "O62": [9.31, 2.81, 9.74], "O63": [8.18, 2.91, 4.42], "O64": [10.93, 11.56, 7.61], "O65": [2.87, 2.57, 7.71], "O66": [3.0, 2.61, 5.1], "O67": [12.52, 3.76, 3.04], "O68": [0.62, 3.38, 0.46], "Te69": [6.67, 8.85, 4.73], "Te70": [9.38, 10.82, 1.13], "Te71": [9.65, 7.74, 2.56], "Te72": [0.66, 9.06, 1.11], "Te73": [5.09, 2.16, 10.44], "Te74": [8.06, 4.77, 4.2], "Te75": [10.74, 3.15, 3.32], "Te76": [2.0, 1.42, 6.29], "Te77": [3.09, 9.16, 7.18], "Te78": [2.12, -0.57, 10.08], "Te79": [0.92, 4.69, 1.84], "Te80": [2.96, 6.22, 10.08], "Te81": [5.95, 10.69, 9.18], "Te82": [5.45, 0.39, 5.89], "Te83": [9.3, 8.22, 6.93], "Te84": [7.28, 1.23, 3.2], "Te85": [7.06, 7.59, 0.18], "Te86": [10.67, 11.23, 5.78], "Te87": [1.27, 6.26, 6.94], "Te88": [11.96, 1.75, 0.25], "Te89": [10.88, 2.98, 6.72], "Te90": [5.0, 6.13, 6.02], "Te91": [8.67, 4.44, 11.09], "Te92": [3.6, 7.85, 2.86], "Te93": [8.45, 1.45, 8.8], "Te94": [0.02, 11.86, 3.44], "Te95": [11.26, 5.83, 8.82], "Te96": [3.37, 2.03, 3.28], "Te97": [0.31, 8.09, 4.4], "Te98": [7.46, 4.74, 7.73], "Te99": [5.14, 4.82, 2.17], "Te100": [10.5, 10.14, 9.27], "Te101": [1.91, 2.93, 9.31], "Te102": [4.96, 10.93, 1.55]}}, "gap_in_hse06_ev": 3.88, "gap_in_r2scan_ev": 3.06, "levels": [{"charges": "0/−1", "above_valence_edge_in_hse06_ev": 2.91, "below_conduction_edge_in_hse06_ev": 0.97, "above_valence_edge_in_r2scan_ev": 2.37}, {"charges": "−1/−2", "above_valence_edge_in_hse06_ev": 2.33, "below_conduction_edge_in_hse06_ev": 1.55, "above_valence_edge_in_r2scan_ev": 1.88}, {"charges": "0/−2", "above_valence_edge_in_hse06_ev": 2.62, "below_conduction_edge_in_hse06_ev": 1.26, "above_valence_edge_in_r2scan_ev": 2.13}], "vertical_levels": [{"from_charge": "−1", "to_charge": "0", "above_valence_edge_in_hse06_ev": 1.16, "below_conduction_edge_in_hse06_ev": 2.72}, {"from_charge": "−1", "to_charge": "−2", "above_valence_edge_in_hse06_ev": 3.89, "below_conduction_edge_in_hse06_ev": -0.01, "notes_on_hse06": ["Here it lies within the conduction band."]}, {"from_charge": "−2", "to_charge": "−1", "above_valence_edge_in_hse06_ev": 1.0, "below_conduction_edge_in_hse06_ev": 2.88}], "u_by_charge_in_hse06_ev": {"−1": -0.58}, "states_in_hse06": [{"charge": "0", "unpaired_electrons": 0, "lowest_of_the_charges_tried_at_fermi_levels": "below 2.62 eV", "unpaired_electrons_tried_in_either_method": [0], "starts": {"HSE06": 1, "r²SCAN": 4}, "largest_force_ev_per_angstrom": 0.02}, {"charge": "−1", "unpaired_electrons": 1, "carriers": "bound", "correction_included_in_hse06_ev": 0.05, "atoms_with_most_spin": [{"atom": "Te72", "spin": 0.61, "bonds": "O at 1.90, O at 2.03, O at 2.16, O at 2.38 Å"}, {"atom": "O45", "spin": 0.12, "bonds": "Te at 1.83, Te at 2.38, Te at 2.42 Å"}], "other_minima": [{"uncorrected_energy_over_this_in_hse06_ev": 0.06, "unpaired_electrons": 1}, {"uncorrected_energy_over_this_in_hse06_ev": 0.2, "unpaired_electrons": 1}, {"uncorrected_energy_over_this_in_hse06_ev": 0.37, "unpaired_electrons": 1}], "unpaired_electrons_tried_in_either_method": [1], "starts": {"HSE06": 7, "r²SCAN": 9}, "largest_force_ev_per_angstrom": 0.025, "relaxed_positions_of_atoms_that_moved_over_0.15_angstrom": {"O1": [0.53, 10.42, 10.83], "O13": [-0.18, 10.82, 5.49], "O16": [11.04, 7.68, 3.87], "O39": [0.69, 7.47, 2.56], "O40": [2.53, 9.02, 1.26], "O45": [0.53, 10.1, 2.9], "O46": [9.86, 9.76, 2.64], "O49": [2.07, 9.68, 8.73], "Te72": [0.68, 8.72, 0.96]}}, {"charge": "−2", "unpaired_electrons": 0, "carriers": "bound", "lowest_of_the_charges_tried_at_fermi_levels": "above 2.62 eV", "correction_included_in_hse06_ev": 0.24, "trapped_pairs": [{"what": "a pair of electrons", "mainly_on": [{"atom": "Te94", "share": 0.57, "bonds": "O at 1.98, O at 2.09, O at 2.16 Å"}]}], "unpaired_electrons_tried_in_either_method": [0], "starts": {"HSE06": 1, "r²SCAN": 21}, "largest_force_ev_per_angstrom": 0.023, "relaxed_positions_of_atoms_that_moved_over_0.15_angstrom": {"O1": [0.41, 10.29, 10.83], "O5": [5.01, 3.34, 3.35], "O7": [4.67, 9.45, 8.44], "O8": [0.8, 0.86, 1.82], "O9": [8.88, 0.77, 2.72], "O10": [10.95, 11.84, 1.2], "O12": [6.23, 7.65, 6.08], "O13": [0.66, 11.07, 6.38], "O14": [4.57, 11.94, 9.54], "O16": [11.06, 7.72, 3.84], "O17": [11.59, 1.56, 5.61], "O18": [5.69, 6.72, 0.83], "O19": [7.1, 4.9, 2.64], "O20": [1.74, 1.12, 4.34], "O25": [2.65, 8.3, 4.17], "O26": [6.41, 4.93, 5.39], "O27": [-0.07, 3.46, 7.74], "O28": [4.84, 9.15, 2.68], "O32": [1.28, 0.74, 9.41], "O38": [5.51, 1.11, 0.88], "O39": [0.73, 7.29, 2.48], "O41": [3.12, 2.14, 10.84], "O42": [5.53, 3.73, 11.77], "O44": [9.71, 4.48, 2.84], "O45": [-0.12, 9.66, 2.13], "O46": [9.72, 9.84, 2.66], "O48": [10.92, 9.11, 6.56], "O49": [2.04, 9.62, 8.83], "O51": [1.81, 5.87, 11.57], "O53": [2.47, 4.31, 2.7], "O54": [10.89, 2.82, 1.28], "O57": [4.98, 6.82, 3.94], "O58": [8.44, 6.25, 0.57], "O61": [3.16, 4.49, 9.51], "O65": [3.0, 2.41, 8.0], "O66": [3.22, 2.77, 5.3], "O68": [0.79, 3.15, 0.67], "Te69": [6.76, 9.01, 4.78], "Te71": [9.61, 7.91, 2.53], "Te72": [0.67, 8.55, 0.86], "Te75": [10.81, 3.0, 3.38], "Te78": [2.03, -0.74, 10.26], "Te85": [7.15, 7.55, 0.07], "Te86": [11.42, 11.28, 5.85], "Te88": [12.0, 1.61, 0.39], "Te92": [3.66, 7.68, 2.76], "Te94": [0.85, 11.22, 3.27], "Te96": [3.4, 2.2, 3.47], "Te97": [0.39, 8.07, 4.19], "Te99": [5.28, 4.77, 2.06], "Te101": [1.96, 2.81, 9.47]}}]}